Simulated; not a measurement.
{"formula": "Ru5Al4Sn", "space_group": "P4/mmm", "property": "plasma frequency and Fermi velocity", "method": {"name": "r²SCAN", "program": "The DFT code and BoltzTraP2 26.3.1", "known_error": "In our tests on 28 metals, its plasma frequencies missed the measured ones by 13% in the median and were mostly too high, most of all in the magnets Fe and FeSn, at 1.7 and 2.6 times the measured."}, "notes": ["BoltzTraP2 interpolated the bands from 2420 irreducible k-points. The sums over the Fermi surface are at 300 K, without spin–orbit coupling. The plasma frequency is Drude's, unscreened. All electrons are taken to have one mean free path λ, which isn't calculated. Correlations that make electrons heavier are left out."], "structure": {"cell": {"a": 3.032, "c": 15.09}, "sites": [["Ru", "1a", 0, 0, 0], ["Ru", "2g", 0, 0, 0.1946], ["Ru", "2g", 0, 0, 0.3912], ["Al", "2h", 0.5, 0.5, 0.0973], ["Al", "2h", 0.5, 0.5, 0.2906], ["Sn", "1d", 0.5, 0.5, 0.5]], "relaxed_in": "r²SCAN", "starting_structure": "a calculated one from the Alexandria database"}, "values": {"plasma_frequency_eV": 6.62, "rms_fermi_velocity_1e5_m_per_s": 5.9, "resistivity_times_mean_free_path_1e-16_ohm_m2": 7.93, "lowest_plasma_frequency_eV": 6.08, "highest_plasma_frequency_eV": 6.87, "resistivity_times_mean_free_path_along_best_axis_1e-16_ohm_m2": 7.05, "resistivity_times_mean_free_path_along_worst_axis_1e-16_ohm_m2": 10.6}, "ground_state": {"method": "r²SCAN", "program": "dft", "energy_above_hull_meV_per_atom": 22, "magnetic_order": "none"}, "notes_on_the_results": {"notes": ["The plasma frequency is 6.87 eV in the ab plane and 6.08 along c, with a root mean square of 6.62. On their own k-mesh, these sums have 0.67 states per eV and atom at the Fermi level.", "The resistivity times λ is 7.05 × 10⁻¹⁶ Ω m² in the ab plane and 10.6 along c, with a harmonic mean of 7.93."]}, "run_times": {"this_property": ["r²SCAN single point with band energies (10 atoms, 324 k-points, bands at 70 k-points): 15 s on 4 vCPUs (AMD EPYC).", "r²SCAN single point with band energies, 9 runs (10 atoms, 324 k-points): from 7 s (bands at 144 k-points) to 19 s (bands at 1,210 k-points) on 16 vCPUs (AMD EPYC), summing to 1.9 min.", "BoltzTraP2, band interpolation and Boltzmann transport, 5 runs (10 atoms, 11 bands): from 16 s (144 irreducible k-points) to 50 s (2,420 irreducible k-points) on 4 vCPUs (Intel Xeon), summing to 2.0 min.", "Together these used 40 vCPU-minutes."]}}